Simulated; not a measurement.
{"formula": "Tl3AsSe3", "space_group": "R3m", "property": "relaxed structure and ground state", "method": {"name": "r²SCAN0", "program": "dft", "in_general": "The crystal is relaxed with density functional theory in a plane-wave PAW code, using r²SCAN0, a hybrid of r²SCAN with a quarter of exact exchange, with spin. DFT starts from a learned potential's guess (PET-MAD or PET-OMat) where that lies near the starting structure, and from the starting structure too where the guess goes far. A few collinear magnetic orders are tried wherever a moment survives, and the relaxation keeps the starting symmetry unless such an order lowers it. All this is at 0 K, for perfectly ordered crystals, without zero-point energy, spin–orbit coupling, a Hubbard U or long-range dispersion forces. Here r²SCAN relaxes each crystal first and searches its magnetic orders. r²SCAN0 then relaxes it again on a coarser k-mesh, and its energy is corrected to the usual mesh by the change that r²SCAN shows between the two. In HSE06, where we tested it, that leaves an error of about 2 meV per atom in an insulator, and up to 20 in a metal. Where both functionals give a crystal no moments and a gap of over 0.15 eV, and r²SCAN shows that the coarser mesh displaces its structure, that is corrected in the same way.", "caveats": ["Spin–orbit coupling, which is left out, may narrow this gap. In our tests on 202 insulators with thallium, pooled over methods from PBE and r²SCAN to hybrids and G₀W₀, it took 0.15 eV off the gap in the median, and up to 1.0."]}, "values": {"volume_Å3_per_atom": 30.16, "density_g_per_cm3": 7.27, "formation_energy_eV_per_atom": -0.416, "band_gap_eV": 2.14, "least_direct_gap_eV": 2.14, "magnetic_order": "none"}, "structure": {"cell": {"a": 10.046, "c": 7.248}, "sites": [["Tl", "9b", 0.1315, 0.8685, 0], ["As", "3a", 0, 0, 0.5786], ["Se", "9b", 0.1233, 0.8767, 0.4366]], "relaxed_in": "r²SCAN0", "starting_structure": "a calculated one from the Materials Project", "before_relaxation": {"space_group": "R3m", "cell": {"a": 10.11, "c": 7.133}, "sites": [["Tl", "9b", 0.1321, 0.8679, 0], ["As", "3a", 0, 0, 0.5914], ["Se", "9b", 0.1235, 0.8765, 0.4455]]}}, "notes_on_the_results": {"notes": ["Relaxed Tl₃AsSe₃: space group R3m, 7 atoms in the primitive cell, 30.16 Å³ per atom, 7.27 g/cm³", "Neighbours: Tl has 5 Se (2 at 3.16, 1 at 3.17 and 2 at 3.61 Å) [1 more Se at 4.09 Å]. As has 3 Se at 2.38 Å [AsSe₃ trigonal pyramid]. Se has 1 As at 2.38 Å and 5 Tl (2 at 3.16, 1 at 3.17 and 2 at 3.61 Å). The shortest Tl–As distance is 3.82 Å and Tl–Tl 3.92 Å.", "Formation energy: −0.416 eV per atom, from hcp Tl (space group P6_3/mmc), grey As (space group R-3m) and trigonal Se (space group P3_121).", "Magnetism: no moments.", "r²SCAN had relaxed the crystal to 30.14 Å³ per atom.", "Band gap (r²SCAN0): 2.14 eV, direct, at the zone-boundary point k = (0, 1, 0.5). Spin–orbit coupling, which is left out, may narrow this gap. In our tests on 202 insulators with thallium, pooled over methods from PBE and r²SCAN to hybrids and G₀W₀, it took 0.15 eV off the gap in the median, and up to 1.0. On this structure r²SCAN's gap is 1.08 eV, and direct. Here k is in the reciprocal axes of the conventional cell."]}, "run_times": {"this_calculation": ["r²SCAN single point, 5 runs (7 atoms): from 3 s (3×3×3 k-mesh) to 30 s (54 k-points, spin-polarised) on 4 vCPUs, summing to 61 s.", "r²SCAN relaxation, 4 runs (7 atoms): from 35 s (54 k-points, 8 steps) to 3.1 min (6×6×6 k-mesh, 12 steps) on 4 vCPUs, summing to 5.4 min.", "r²SCAN0 relaxation (7 atoms, 3×3×3 k-mesh, 8 steps): 1.9 min on 16 vCPUs (AMD EPYC).", "r²SCAN0 single point (7 atoms, 3×3×3 k-mesh): 16 s on 16 vCPUs (AMD EPYC).", "r²SCAN single point with band energies, 2 runs (7 atoms, 54 k-points): 10 s (bands at 38 k-points) and 17 s (bands at 28 k-points) on 4 vCPUs.", "r²SCAN0 single point with band energies (7 atoms, 80 k-points, bands at 3 k-points): 56 s on 16 vCPUs (AMD EPYC).", "Together these used 76 vCPU-minutes."]}}